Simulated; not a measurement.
{"formula": "CrNi2Pd6", "space_group": "Fmmm", "property": "magnetic moments under pressure", "method": {"name": "r²SCAN, from cells of slightly less and more volume with the shape and atoms relaxed, at 0 K", "program": "dft", "known_error": "In our tests of r²SCAN on three strongly magnetic metals, the net moment's fall with pressure was within 12% of the measured one in two of them, but three times too small in YFe₂, and in 29 crystals whose d ln m/d ln V was 1 or more, another meta-GGA found no magnetic order in half, and typically differed by a factor of two in the rest."}, "notes": ["The remaining notes are on the crystal's structure and ground state.", "r²SCAN puts the magnetic metals Cr, Fe and Co too low in energy beside many of their compounds, so one that has been made can seem unstable, most of all where that element is among its competing phases.", "r²SCAN can give a metal moments that are too large, or that the real one lacks, and can choose the wrong order."], "caution": "Some of these results are doubtful; see the notes after them.", "structure": {"cell": {"a": 3.896, "b": 11.026, "c": 11.662}, "sites": [["Cr", "4a", 0, 0, 0], ["Ni", "8i", 0, 0, 0.3304], ["Pd", "8h", 0, 0.3421, 0], ["Pd", "16m", 0, 0.157, 0.1672]], "relaxed_in": "r²SCAN", "starting_structure": "a calculated one from the Alexandria database"}, "values": {"log_moment_slope_with_log_volume": 0.97, "hydrostatic_bulk_modulus_GPa": 174}, "ground_state": {"method": "r²SCAN", "program": "dft", "energy_above_hull_meV_per_atom": 22, "magnetic_order": "ferrimagnetic"}, "notes_on_the_results": {"notes": ["With 2% less and more volume (steps of 0.02 in ln V), and the shape and atoms relaxed, in the same magnetic order, the pressure changes by +3.67 and −3.30 GPa, which is a bulk modulus of 174 GPa. Each 1% of volume changes a by 0.34%, b by 0.33% and c by 0.34%.", "The integral of the spin density's size, which is 0.72 μB per atom, changes by −1.99% when squeezed and by +1.88% when stretched, so d ln m/d ln V is 0.97. The net moment changes by −0.011 and +0.013 μB per formula unit.", "Its elastic constants didn't settle whether the structure is mechanically stable, and these results are for it with its symmetry kept."]}, "run_times": {"this_property": ["r²SCAN relaxation in a fixed cell, 6 runs (9 atoms, 648 k-points, spin-polarised): from 20 s (1 step) to 60 s (3 steps) on 16 vCPUs (Intel Xeon), summing to 4.1 min."]}}